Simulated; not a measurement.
{"formula": "Ti5Ni4Zn", "space_group": "P4/mmm", "property": "relaxed structure and formation energy", "method": {"name": "r²SCAN", "program": "dft", "known_error": "On magnetic metals in our tests, it missed measured formation enthalpies by 0.08 eV per atom and volumes by 2% on average. Its competing phases and elements may have used any of our builds. Put on one zero, their energies agreed within 0.13 meV per atom in nine of ten, but about one magnetic run in fifty ended in another state."}, "notes": ["A learned potential took the relaxation's first steps, and DFT finished it. No distortion of lower symmetry was looked for, except any that an order of spins or orbitals brings, so the crystal may be unstable against one.", "The hull is built from a list of measured and predicted phases of these elements, in the same method. Most of those were relaxed by a learned potential and then loosely by DFT, which in a few left the potential's cell as it was.", "In our tests the cohesive energies of 22 transition metals missed by 0.4 eV per atom on average, and a compound carries its elements' errors in proportion.", "The states at the Fermi level are averaged over about 0.1 eV.", "A label such as Ti1 counts that element's sites, in the structure's order.", "The formation energy is relative to ω-Ti (lower in r²SCAN than its usual form), ferromagnetic fcc Ni and hcp Zn.", "Our list of phases has no other structure of this formula, so none was compared.", "r²SCAN can give a metal moments that are too large, or that the real one lacks, and can choose the wrong order."], "caution": "Some of these results are doubtful; see the notes after them.", "values": {"formation_energy_eV_per_atom": -0.313, "energy_above_hull_meV_per_atom": 60, "cohesive_energy_eV_per_atom": 4.66, "band_gap_eV": 0.0, "states_at_fermi_level_per_eV_per_atom": 0.82, "unenhanced_sommerfeld_coefficient_mJ_per_K2_per_mol_of_atoms": 1.93, "density_g_per_cm3": 6.45, "volume_Å3_per_atom": 13.88, "magnetic_order": "antiferromagnetic", "kind_of_order_is_decided_in_this_method": false, "net_moment_μB_per_formula_unit": 0.0, "dimensions_of_bonding": 3, "is_polar": false, "nearest_neighbours_Å": {"Ti–Ni": 2.5, "Ti–Zn": 2.78}, "neighbours": {"Ti1": "8 Ni at 2.70 Å and 6 Ti (4 at 2.91 and 2 at 3.16 Å)", "Ti2": "8 Ni at 2.50 Å and 6 Ti (4 at 2.91, 1 at 3.15 and 1 at 3.16 Å)", "Ti3": "4 Ni at 2.69 Å, 4 Zn at 2.78 Å and 5 Ti (4 at 2.91 and 1 at 3.15 Å)", "Ni1": "8 Ti (4 at 2.50 and 4 at 2.70 Å) and 5 Ni (1 at 2.84 and 4 at 2.91 Å)", "Ni2": "8 Ti (4 at 2.50 and 4 at 2.69 Å) and 5 Ni (1 at 2.84 and 4 at 2.91 Å)", "Zn": "8 Ti at 2.78 Å and 4 Zn at 2.91 Å [cuboctahedron]"}, "shortest_distances_of_other_pairs_Å": {"Ni–Zn": 3.6}, "lowest_mixture_of_other_formulas": [{"formula": "TiNi", "space_group": "Cmcm", "share_of_atoms": 0.8, "formation_energy_eV_per_atom": -0.4, "structure_is_from": "the Materials Project"}, {"formula": "TiZn", "space_group": "P4/mmm", "share_of_atoms": 0.2, "formation_energy_eV_per_atom": -0.263, "structure_is_by_analogy": true}], "energy_above_that_mixture_meV_per_atom": 60}, "structure": {"cell": {"a": 2.912, "c": 16.368}, "sites": [["Ti", "1a", 0, 0, 0], ["Ti", "2g", 0, 0, 0.1934], ["Ti", "2g", 0, 0, 0.3857], ["Ni", "2h", 0.5, 0.5, 0.1065], ["Ni", "2h", 0.5, 0.5, 0.2799], ["Zn", "1d", 0.5, 0.5, 0.5]], "relaxed_in": "r²SCAN", "before_relaxation": {"source": "a calculated one from the Alexandria database", "space_group": "P4/mmm", "cell": {"a": 3.05, "c": 15.074}, "sites": [["Ti", "1a", 0, 0, 0], ["Ti", "2g", 0, 0, 0.1946], ["Ti", "2g", 0, 0, 0.3895], ["Ni", "2h", 0.5, 0.5, 0.0989], ["Ni", "2h", 0.5, 0.5, 0.2944], ["Zn", "1d", 0.5, 0.5, 0.5]]}}, "notes_on_the_results": {"notes": ["The magnetic order is undecided, since the lowest states are too close to rank with confidence."]}, "run_times": {"relaxation_and_ground_state": ["The learned potential PET-OMat, first guess at the structure, which DFT may not use (10 atoms): 8 s on 4 vCPUs (Intel Xeon).", "r²SCAN single point, 18 runs: from 11 s (10 atoms, 64 k-points, spin-polarised) to 92 s (20 atoms, 128 k-points, spin-polarised, light settings) on 4 vCPUs (Intel Xeon), summing to 10 min.", "r²SCAN single point, 16 runs (spin-polarised): from 15 s to 2.2 min (both of those: 20 atoms, 144 k-points, light settings) on 16 vCPUs (Intel Xeon), summing to 15 min.", "r²SCAN relaxation (10 atoms, 288 k-points, spin-polarised, 12 steps): 5.9 min on 16 vCPUs (Intel Xeon).", "r²SCAN single point, 8 runs (20 atoms, 144 k-points, spin-polarised, light settings): 46 to 76 s each on 16 vCPUs (Intel Xeon), summing to 8.2 min.", "r²SCAN relaxation, 3 runs (spin-polarised): from 30 s (10 atoms, 676 k-points, 5 steps) to 77 s (20 atoms, 338 k-points, 7 steps) on 16 vCPUs (Intel Xeon), summing to 2.6 min.", "r²SCAN single point with band energies (20 atoms, 338 k-points, bands at 128 k-points, spin-polarised): 86 s on 16 vCPUs (Intel Xeon).", "Together these used 9.5 vCPU-hours."]}}